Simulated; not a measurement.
{"material": "amorphous SiO₂/largely crystalline HfO₂ with an oxide layer of 75% Ge and 25% B", "family": "dipole layers between amorphous silica and largely crystalline hafnia", "design": {"dopant": "Ge", "codopant": "B", "share": 25}, "added_cations_1e14_per_cm2": {"B": 1.81, "Ge": 5.44}, "method": "Learned potentials made this structure. NEP89 quenched the two films, and PET-MAD relaxed them, and then, with every mass set to 25 u, melted the middle of the stack at 5000 K, held it at 3200 K for 4.5 ps, cooled it to 1400 K in 9 ps and then to 100 K, and relaxed it. r²SCAN at 500 eV (PAW, Γ point, dipole correction) then relaxed it for up to 12 steps, towards 0.12 eV/Å. Atoms tagged 0 stayed where the potentials put them, and those tagged 2 moved as one body. The undoped stacks' and crystalline oxides' values were calculated beforehand in the DFT code, with the same PAW files. A threshold shift is the vacuum step of a blank, which is the same stack with a layer of HfO₂, less this stack's.", "check_against_measurements": "This method missed its check: for six elements, differences between mean shifts were 0.32 V off, where 0.25 was allowed and predicting no change gives 0.44. That supports a large change's direction, and not its size. The other quantities are unchecked. No measured shift was compared for B. No measured shift was compared for Ge.", "limits": "There is no silicon channel, gate metal or fixed charge, and the layer was put at the interface by hand. The potentials have no explicit long-range electrostatics. PET-MAD's energies favour large dipoles more than r²SCAN's do, so it probably exaggerates differences between layers. The slab's free faces can set its gap. The melt's height is fixed by an assumed volume for each oxide, which the added thickness mostly repeats.", "note": "This is one small glass. Its step scatters from glass to glass by 0.6 to 1.2 V, depending on the layer, so only the mean of many is a prediction. A state's shares are as the DFT code divides it among the atoms, and another division would give other shares.", "zero_of_the_shifts": "The blank only adds HfO₂ to HfO₂, which should shift nothing, yet its vacuum step lies 0.26 ± 0.05 V from that of the stack with no layer, for an unknown cause. So the zero of these shifts is unsure by about that much, and those from the blank were mostly more negative than the measured ones. This layer's mean shift is negative from the blank and positive from the stack with no layer, so the calculation doesn't show which way it moves a threshold.", "threshold_shift_of_all_cells_V": {"mean": -0.161, "standard_error": 0.087, "cells": 124, "mean_from_the_stack_with_no_layer": 0.099}, "r2SCAN": {"vacuum_step_hafnia_less_silica_eV": -1.089, "slab_gap_eV": 3.737, "highest_filled_state_shares": {"O": 0.96, "Si": 0.0, "Hf": 0.04, "B": 0.0, "Ge": 0.0}, "lowest_empty_state_shares": {"O": 0.52, "Si": 0.0, "Hf": 0.34, "B": 0.0, "Ge": 0.13}, "threshold_shift_V": -0.178, "largest_force_left_eV_per_angstrom": 0.11, "dopants": {"B": {"effective_coordination_number": 2.99, "oxygen_bond_angstrom": 1.383, "share_of_its_oxygens_on_Si": 0.33, "share_of_its_oxygens_on_Hf": 0.67}, "Ge": {"effective_coordination_number": 4.16, "oxygen_bond_angstrom": 1.781, "share_of_its_oxygens_on_Si": 0.13, "share_of_its_oxygens_on_Hf": 0.78}}, "Si_O_Si_bridges": 44, "oxygens_on_one_Si": 8, "O_O_bonds": 0}, "structure_from_the_learned_potentials": {"cell_angstrom": [10.5, 10.5, 29.0], "elements": "O O Si O O O O O O Si Si O Si Si Si O O O Si O O O Si O O O Si Si O O Si O O O Si O Si O O Si O O O O O Si O Si O Si Si O O Si Si Si O O O O O Si O O O O Si Si O O O O Hf O O Hf Hf O O Hf O O O Hf O O O O O O O O O Hf O O O Hf Hf O O Hf O Hf O O Hf O Hf O Hf O O O Hf O Hf Hf O O O O O Hf Hf O Hf Hf Hf Hf O O O O O O Hf O O O O Hf O O O O O B O Ge Ge O Ge O O O O Ge O Ge O B O O Ge O O", "tags": "01111011100000101111101111100001011011100010001001100011011011101101010121122121111122211211222211222111122221212111122222112112111111221122222211111111111111111111111", "positions_angstrom": [[4.499, 5.243, 8.074], [1.807, 2.318, 9.862], [4.776, 4.288, 12.118], [6.12, 7.182, 12.557], [3.838, 10.179, 14.394], [5.368, 9.921, 7.903], [6.114, 4.742, 12.965], [9.045, 0.202, 10.311], [0.501, 8.673, 13.787], [0.792, 3.009, 8.724], [7.914, 2.068, 6.45], [8.447, 5.785, 8.583], [2.76, 0.124, 5.709], [0.438, 2.083, 5.939], [7.717, 6.696, 9.683], [2.792, 8.955, 5.296], [2.39, 8.721, 11.875], [8.37, 8.18, 9.648], [0.988, 8.063, 12.362], [7.76, 9.071, 11.995], [10.301, 8.497, 11.336], [0.823, 3.657, 5.555], [3.627, 8.62, 10.842], [5.977, 1.052, 9.917], [6.687, 0.831, 12.518], [7.856, 2.491, 10.997], [1.505, 2.343, 11.508], [3.788, 9.513, 8.097], [1.086, 4.467, 8.005], [6.609, 2.054, 5.445], [2.963, 7.455, 6.127], [3.716, 7.13, 10.167], [4.731, 3.863, 5.819], [4.842, 4.923, 10.64], [4.745, 6.052, 9.5], [4.02, 1.155, 5.291], [1.771, 4.95, 12.8], [1.44, 0.734, 14.889], [4.989, 9.171, 11.538], [8.201, 5.135, 7.126], [9.337, 1.757, 5.696], [6.716, 5.608, 6.557], [10.477, 1.774, 11.737], [8.079, 3.522, 7.154], [2.84, 0.066, 7.329], [6.01, 0.874, 8.319], [6.146, 6.848, 9.333], [5.057, 2.26, 5.977], [9.622, 5.495, 6.356], [9.294, 1.812, 10.597], [6.384, 1.836, 11.266], [3.342, 8.028, 7.604], [1.396, 0.926, 5.249], [5.08, 5.308, 6.544], [2.893, 1.053, 14.218], [7.167, 5.971, 12.559], [7.493, 1.018, 7.64], [2.489, 1.623, 12.659], [3.428, 4.726, 12.936], [1.676, 6.366, 6.144], [6.03, 9.286, 14.016], [6.235, 8.786, 12.49], [9.826, 2.831, 9.443], [4.261, 6.503, 5.746], [3.363, 9.652, 9.639], [9.129, 9.244, 16.643], [0.707, 5.04, 6.493], [8.9, 9.157, 10.834], [0.707, 1.94, 7.521], [1.458, 3.966, 11.575], [5.08, 1.998, 7.59], [8.025, 3.024, 13.905], [9.102, 4.771, 22.212], [5.462, 4.843, 20.003], [0.35, 10.26, 18.196], [3.851, 2.184, 23.317], [7.351, 2.185, 23.319], [7.108, 3.564, 18.698], [5.6, 6.133, 23.692], [5.255, 9.073, 18.273], [2.038, 10.294, 20.135], [9.177, 4.255, 16.18], [9.054, 10.282, 19.986], [0.163, 9.821, 15.279], [0.347, 8.907, 21.936], [9.103, 3.329, 23.741], [3.85, 8.907, 21.933], [6.347, 1.339, 15.272], [1.332, 6.477, 12.477], [3.854, 6.185, 21.734], [9.252, 4.954, 20.008], [8.692, 0.303, 14.721], [7.345, 8.906, 21.934], [9.095, 10.019, 22.219], [7.348, 6.187, 21.734], [9.096, 0.885, 23.691], [5.287, 7.0, 18.025], [2.054, 9.108, 18.514], [5.598, 10.023, 22.222], [7.355, 3.656, 21.925], [2.1, 3.326, 23.735], [0.344, 1.219, 19.671], [5.532, 10.316, 19.992], [7.432, 0.067, 16.485], [1.618, 8.774, 16.407], [0.351, 6.187, 21.732], [5.603, 4.773, 22.21], [5.599, 0.888, 23.698], [0.347, 7.43, 23.322], [10.001, 7.847, 19.04], [3.849, 7.431, 23.322], [8.362, 1.363, 17.645], [9.095, 8.575, 23.746], [2.187, 2.298, 19.809], [0.296, 6.149, 19.613], [3.564, 10.262, 18.014], [9.185, 3.625, 18.409], [0.349, 2.184, 23.316], [2.098, 6.131, 23.688], [3.853, 3.655, 21.924], [2.099, 0.884, 23.689], [0.347, 0.936, 21.732], [3.757, 8.226, 19.482], [7.301, 1.196, 19.459], [7.345, 7.431, 23.323], [9.058, 2.278, 19.952], [2.107, 3.678, 18.207], [2.098, 10.018, 22.217], [7.447, 4.569, 15.064], [3.925, 6.221, 19.516], [3.542, 6.642, 15.74], [3.77, 5.022, 17.846], [1.758, 3.794, 16.255], [3.781, 2.118, 15.06], [3.856, 0.936, 21.735], [2.098, 8.574, 23.744], [3.9, 1.217, 19.539], [0.545, 6.376, 15.715], [7.346, 0.937, 21.735], [0.351, 3.656, 21.922], [5.596, 8.578, 23.751], [2.102, 4.77, 22.21], [9.099, 6.133, 23.69], [5.601, 3.331, 23.737], [1.996, 7.014, 18.231], [8.218, 5.855, 13.76], [2.162, 5.113, 19.995], [6.044, 3.684, 19.529], [0.313, 4.942, 18.068], [4.906, 5.806, 16.636], [0.387, 4.61, 15.618], [7.335, 9.468, 18.333], [7.532, 1.408, 13.932], [0.356, 2.5, 18.128], [3.721, 2.418, 17.798], [5.577, 2.447, 19.991], [5.126, 2.727, 11.787], [1.982, 7.028, 16.405], [0.764, 4.367, 13.927], [9.247, 9.298, 18.46], [6.332, 6.134, 15.715], [5.019, 9.643, 14.873], [7.887, 5.933, 11.111], [5.42, 9.421, 16.205], [4.937, 2.221, 16.433], [5.827, 1.061, 17.673], [5.648, 3.836, 16.159]]}, "structure_after_r2SCAN": {"cell_angstrom": [10.5, 10.5, 29.0], "elements": "O O Si O O O O O O Si Si O Si Si Si O O O Si O O O Si O O O Si Si O O Si O O O Si O Si O O Si O O O O O Si O Si O Si Si O O Si Si Si O O O O O Si O O O O Si Si O O O O Hf O O Hf Hf O O Hf O O O Hf O O O O O O O O O Hf O O O Hf Hf O O Hf O Hf O O Hf O Hf O Hf O O O Hf O Hf Hf O O O O O Hf Hf O Hf Hf Hf Hf O O O O O O Hf O O O O Hf O O O O O B O Ge Ge O Ge O O O O Ge O Ge O B O O Ge O O", "tags": "01111011100000101111101111100001011011100010001001100011011011101101010121122121111122211211222211222111122221212111122222112112111111221122222211111111111111111111111", "positions_angstrom": [[4.499, 5.243, 8.074], [1.821, 2.355, 9.851], [4.805, 4.377, 12.102], [6.115, 7.288, 12.515], [3.886, 10.354, 14.299], [5.368, 9.921, 7.903], [6.128, 4.861, 12.956], [9.047, 0.274, 10.292], [0.549, 8.842, 13.709], [0.792, 3.009, 8.724], [7.914, 2.068, 6.45], [8.447, 5.785, 8.583], [2.76, 0.124, 5.709], [0.438, 2.083, 5.939], [7.733, 6.752, 9.646], [2.792, 8.955, 5.296], [2.474, 8.815, 11.882], [8.399, 8.233, 9.62], [1.04, 8.189, 12.306], [7.822, 9.128, 11.983], [10.371, 8.613, 11.256], [0.823, 3.657, 5.555], [3.694, 8.69, 10.836], [5.979, 1.105, 9.908], [6.766, 0.918, 12.466], [7.866, 2.586, 10.953], [1.512, 2.434, 11.482], [3.788, 9.513, 8.097], [1.086, 4.467, 8.005], [6.609, 2.054, 5.445], [2.963, 7.455, 6.127], [3.78, 7.194, 10.172], [4.731, 3.863, 5.819], [4.902, 4.977, 10.614], [4.776, 6.1, 9.473], [4.02, 1.155, 5.291], [1.779, 5.074, 12.726], [1.476, 0.941, 14.801], [5.063, 9.284, 11.478], [8.201, 5.135, 7.126], [9.337, 1.757, 5.696], [6.716, 5.608, 6.557], [10.487, 1.855, 11.726], [8.079, 3.522, 7.154], [2.84, 0.066, 7.329], [6.01, 0.874, 8.319], [6.168, 6.903, 9.265], [5.057, 2.26, 5.977], [9.622, 5.495, 6.356], [9.297, 1.876, 10.589], [6.403, 1.918, 11.232], [3.342, 8.028, 7.604], [1.396, 0.926, 5.249], [5.08, 5.308, 6.544], [2.942, 1.217, 14.15], [7.176, 6.091, 12.535], [7.493, 1.018, 7.64], [2.538, 1.756, 12.594], [3.434, 4.833, 12.873], [1.676, 6.366, 6.144], [6.061, 9.385, 13.982], [6.281, 8.887, 12.462], [9.828, 2.869, 9.423], [4.261, 6.503, 5.746], [3.367, 9.696, 9.629], [9.224, 9.502, 16.609], [0.707, 5.04, 6.493], [8.935, 9.222, 10.795], [0.707, 1.94, 7.521], [1.449, 4.056, 11.531], [5.08, 1.998, 7.59], [8.089, 3.19, 13.894], [9.151, 5.273, 22.132], [5.532, 5.296, 19.911], [0.388, 10.757, 18.1], [3.899, 2.686, 23.238], [7.399, 2.687, 23.24], [7.17, 3.989, 18.606], [5.648, 6.636, 23.612], [5.269, 9.545, 18.247], [2.077, 10.754, 20.05], [9.236, 4.573, 16.138], [9.093, 10.731, 19.92], [0.159, 10.064, 15.137], [0.395, 9.41, 21.856], [9.152, 3.831, 23.662], [3.899, 9.409, 21.853], [6.368, 1.388, 15.144], [1.354, 6.598, 12.387], [3.903, 6.687, 21.654], [9.304, 5.477, 19.92], [8.761, 0.49, 14.633], [7.393, 9.408, 21.854], [9.144, 10.522, 22.139], [7.397, 6.689, 21.654], [9.144, 1.387, 23.612], [5.324, 7.476, 17.968], [2.026, 9.508, 18.451], [5.647, 10.525, 22.142], [7.403, 4.159, 21.846], [2.148, 3.828, 23.655], [0.392, 1.688, 19.577], [5.585, 10.774, 19.942], [7.49, 0.249, 16.415], [1.604, 9.133, 16.36], [0.399, 6.69, 21.652], [5.652, 5.275, 22.131], [5.648, 1.39, 23.618], [0.396, 7.932, 23.242], [10.34, 8.423, 19.011], [3.897, 7.933, 23.242], [8.382, 1.581, 17.567], [9.143, 9.077, 23.666], [2.234, 2.764, 19.723], [0.399, 6.599, 19.53], [3.555, 10.669, 17.951], [9.244, 4.138, 18.358], [0.397, 2.686, 23.236], [2.147, 6.633, 23.608], [3.901, 4.157, 21.844], [2.147, 1.387, 23.609], [0.395, 1.438, 21.653], [3.77, 8.656, 19.447], [7.344, 1.646, 19.366], [7.394, 7.933, 23.243], [9.096, 2.736, 19.839], [2.203, 4.101, 18.101], [2.147, 10.52, 22.137], [7.451, 4.718, 15.044], [3.971, 6.667, 19.441], [3.572, 7.12, 15.623], [3.896, 5.428, 17.734], [1.84, 4.227, 16.173], [3.807, 2.295, 15.0], [3.905, 1.438, 21.655], [2.147, 9.076, 23.665], [3.905, 1.637, 19.466], [0.606, 6.711, 15.583], [7.394, 1.439, 21.656], [0.399, 4.158, 21.842], [5.644, 9.08, 23.671], [2.151, 5.272, 22.131], [9.148, 6.635, 23.61], [5.65, 3.833, 23.657], [2.125, 7.387, 18.128], [8.22, 6.033, 13.734], [2.226, 5.559, 19.916], [6.083, 4.128, 19.419], [0.375, 5.42, 17.975], [4.902, 6.396, 16.585], [0.415, 4.946, 15.531], [7.399, 9.709, 18.283], [7.574, 1.582, 13.864], [0.4, 2.992, 18.06], [3.78, 2.788, 17.696], [5.595, 2.893, 19.849], [5.172, 2.812, 11.802], [1.999, 7.409, 16.318], [0.745, 4.558, 13.863], [9.322, 9.742, 18.41], [6.335, 6.334, 15.68], [5.059, 9.831, 14.814], [7.888, 6.022, 11.088], [5.419, 9.659, 16.156], [4.988, 2.404, 16.34], [5.854, 1.283, 17.594], [5.892, 3.845, 16.032]]}, "run_times": ["melt and quench of 2 cells with the learned potential PET-MAD, 64 runs (167 atoms): 2,628 to 5,734 s each on 4 vCPUs (AMD EPYC, Intel Xeon).", "r²SCAN relaxation, 127 runs (167 atoms): 89 to 947 s each on 16 vCPUs (AMD EPYC, Intel Xeon).", "HSE06 single point, 4 runs (167 atoms): 550 to 1,149 s each on 16 vCPUs (AMD EPYC, Intel Xeon)."]}